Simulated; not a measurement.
{"formula": "Ru2Al3", "space_group": "I4/mmm", "property": "surface energy and work function", "of": {"face": "(0 0 1)", "termination": "Al, with Ru at 1.26 Å beneath it as cut"}, "method": {"name": "r²SCAN on a slab", "program": "dft", "known_error": "In our r²SCAN tests, work functions were 0.2 eV too low on average and up to 0.7 (37 faces of 16 crystals), and five elements' mean surface energies within 21% of measurement; compounds' are untested."}, "notes": ["The surface stress is rough: in our test on one face of a metal, it went from 0.8 to 1.9 N/m with the mesh and the thickness.", "The cut breaks 42.3 Al–Al (2.70 Å) and 21.1 Ru–Al (2.86 Å) bonds per nm², for the two new faces together.", "The slab is bare and stoichiometric. A learned potential (PET-OMat) chose its cut and starting positions, from which r²SCAN relaxed it. A reconstruction may have been missed, and no other thickness was tried."], "structure": {"cell": {"a": 3.077, "c": 14.282}, "sites": [["Ru", "4e", 0, 0, 0.3942], ["Al", "2a", 0, 0, 0], ["Al", "4e", 0, 0, 0.1939]], "relaxed_in": "r²SCAN", "starting_structure": "a calculated one from the Materials Project", "slab": {"atoms": 10, "thickness_A": 14.3, "surface_cell": {"a": 3.08, "b": 3.08, "gamma": 90.0}}}, "values": {"surface_energy_J_per_m2": 1.34, "work_function_eV": 3.28, "tensile_surface_stress_averaged_over_directions_N_per_m": 2.3, "outer_atoms_move_out_from_slab_middle_A": {"Al": -0.07}}, "ground_state": {"method": "r²SCAN", "program": "dft", "energy_above_hull_meV_per_atom": 0, "magnetic_order": "none"}, "run_times": {"this_property": ["The learned potential PET-OMat, first guess at the structure, which DFT may not use (5 atoms): 10 s on 4 vCPUs (AMD EPYC).", "The learned potential PET-OMat, screening and relaxations of candidate slabs, 3 runs (at most 112 atoms): from 30 s (1 face) to 80 s (14 faces) on 16 vCPUs (AMD EPYC), summing to 2.4 min.", "r²SCAN relaxation in a fixed cell, 4 runs (cell with vacuum, 4 steps): from 20 s (10 atoms, 144 k-points) to 4.4 min (50 atoms, 36 k-points) on 16 vCPUs, summing to 6.7 min.", "r²SCAN single point, 4 runs: from 18 s (10 atoms, 324 k-points, cell with vacuum) to 2.2 min (5 atoms, 3,168 k-points) on 4 vCPUs (Intel Xeon), summing to 4.2 min.", "r²SCAN single point, 4 runs: from 14 s (10 atoms, 1,584 k-points) to 1.7 min (50 atoms, 72 k-points, cell with vacuum) on 16 vCPUs (AMD EPYC), summing to 3.3 min.", "Together these used 3.6 vCPU-hours.", "These runs were for 4 cuts of its faces together."]}}